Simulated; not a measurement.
{"material": "amorphous SiO₂/largely crystalline HfO₂ with an oxide layer of 50% Be and 50% Mg", "family": "dipole layers between amorphous silica and largely crystalline hafnia", "design": {"dopant": "Mg", "codopant": "Be", "share": 50}, "added_cations_1e14_per_cm2": {"Be": 3.63, "Mg": 3.63}, "method": "Learned potentials made this structure. NEP89 quenched the two films, and PET-MAD relaxed them, and then, with every mass set to 25 u, melted the middle of the stack at 5000 K, held it at 3200 K for 4.5 ps, cooled it to 1400 K in 9 ps and then to 100 K, and relaxed it. r²SCAN at 500 eV (PAW, Γ point, dipole correction) then relaxed it for up to 12 steps, towards 0.12 eV/Å. Atoms tagged 0 stayed where the potentials put them, and those tagged 2 moved as one body. The undoped stacks' and crystalline oxides' values were calculated beforehand in the DFT code, with the same PAW files. A threshold shift is the vacuum step of a blank, which is the same stack with a layer of HfO₂, less this stack's.", "check_against_measurements": "This method missed its check: for six elements, differences between mean shifts were 0.32 V off, where 0.25 was allowed and predicting no change gives 0.44. That supports a large change's direction, and not its size. The other quantities are unchecked. No measured shift was compared for Be.", "limits": "There is no silicon channel, gate metal or fixed charge, and the layer was put at the interface by hand. The potentials have no explicit long-range electrostatics. PET-MAD's energies favour large dipoles more than r²SCAN's do, so it probably exaggerates differences between layers. The slab's free faces can set its gap. The melt's height is fixed by an assumed volume for each oxide, which the added thickness mostly repeats.", "note": "This is one small glass. Its step scatters from glass to glass by 0.6 to 1.2 V, depending on the layer, so only the mean of many is a prediction. A state's shares are as the DFT code divides it among the atoms, and another division would give other shares.", "zero_of_the_shifts": "The blank only adds HfO₂ to HfO₂, which should shift nothing, yet its vacuum step lies 0.26 ± 0.05 V from that of the stack with no layer, for an unknown cause. So the zero of these shifts is unsure by about that much, and those from the blank were mostly more negative than the measured ones. This layer's mean shift is negative from the blank and positive from the stack with no layer, so the calculation doesn't show which way it moves a threshold.", "threshold_shift_of_all_cells_V": {"mean": -0.134, "standard_error": 0.073, "cells": 125, "mean_from_the_stack_with_no_layer": 0.137}, "r2SCAN": {"vacuum_step_hafnia_less_silica_eV": -1.795, "slab_gap_eV": 3.474, "highest_filled_state_shares": {"O": 0.94, "Si": 0.04, "Hf": 0.0, "Mg": 0.02, "Be": 0.0}, "lowest_empty_state_shares": {"O": 0.43, "Si": 0.0, "Hf": 0.57, "Mg": 0.0, "Be": 0.0}, "threshold_shift_V": 0.741, "largest_force_left_eV_per_angstrom": 0.082, "dopants": {"Be": {"effective_coordination_number": 3.08, "oxygen_bond_angstrom": 1.58, "share_of_its_oxygens_on_Si": 0.5, "share_of_its_oxygens_on_Hf": 0.5}, "Mg": {"effective_coordination_number": 4.22, "oxygen_bond_angstrom": 1.997, "share_of_its_oxygens_on_Si": 0.93, "share_of_its_oxygens_on_Hf": 0.29}}, "Si_O_Si_bridges": 39, "oxygens_on_one_Si": 19, "O_O_bonds": 0}, "structure_from_the_learned_potentials": {"cell_angstrom": [10.5, 10.5, 28.0], "elements": "O Si O O O Si Si Si Si O O Si O O Si O O Si O O O Si O O O O O Si Si Si O O O O O Si O Si O Si O O O Si Si O O O Si Si O O Si O Si O O O O O O Si O O Si O O O O O O Si Hf O O Hf O Hf O Hf O O Hf O Hf O O O O O Hf Hf Hf O O Hf O O O Hf O Hf O Hf O O O O Hf Hf Hf Hf O Hf O O O Hf O O O O O Hf O Hf O O O O Hf O O O O Hf O O O O O Hf O O O O Mg O O Be Mg O Mg O Be O Mg O Be Be", "tags": "0001011010000111101011011110001101000101110000011001111010000110010101112222112111222211111122212211222211112211122221122121221111122111212222111111111111111111", "positions_angstrom": [[9.705, 2.914, 5.444], [5.353, 4.503, 6.855], [2.316, 9.972, 5.969], [9.365, 4.998, 11.976], [0.91, 6.389, 7.784], [8.212, 0.021, 15.234], [7.178, 8.227, 13.949], [0.956, 6.766, 6.185], [3.405, 6.909, 13.267], [6.154, 0.969, 8.05], [7.594, 1.298, 5.882], [10.492, 2.656, 8.594], [0.578, 3.699, 7.499], [6.964, 8.66, 10.185], [5.345, 3.191, 11.944], [1.403, 7.457, 9.998], [2.459, 10.407, 10.374], [9.18, 1.547, 6.22], [4.987, 10.134, 10.391], [6.654, 5.392, 6.475], [1.286, 3.632, 11.819], [3.838, 0.642, 11.134], [1.204, 1.643, 8.972], [10.203, 3.486, 15.784], [8.426, 9.248, 14.241], [5.947, 9.107, 13.24], [9.253, 7.336, 10.309], [7.882, 5.614, 7.481], [3.874, 9.891, 6.505], [2.011, 6.292, 8.97], [1.35, 1.909, 14.501], [6.631, 6.128, 10.306], [5.508, 2.968, 6.338], [2.417, 5.763, 12.661], [10.183, 0.298, 5.871], [0.75, 9.684, 6.434], [4.953, 0.424, 5.803], [7.711, 7.373, 9.753], [9.308, 1.839, 7.819], [2.503, 4.618, 11.509], [0.119, 9.715, 10.391], [3.927, 3.907, 11.722], [0.666, 5.363, 5.362], [6.073, 1.426, 6.485], [3.725, 6.947, 6.668], [9.153, 5.271, 6.636], [5.13, 4.514, 8.476], [2.343, 5.036, 9.927], [10.167, 3.63, 11.675], [10.303, 4.247, 6.177], [4.221, 5.457, 6.21], [9.943, 3.173, 10.081], [1.122, 0.06, 9.436], [6.652, 7.658, 15.369], [6.349, 4.682, 9.576], [3.804, 10.355, 8.069], [9.756, 2.717, 13.012], [2.442, 7.147, 5.732], [4.506, 8.368, 6.43], [0.769, 9.697, 8.067], [0.193, 8.203, 5.968], [0.738, 7.947, 14.402], [7.821, 4.831, 14.883], [7.91, 7.113, 8.131], [4.909, 0.551, 9.019], [3.708, 7.852, 11.998], [7.689, 4.542, 8.702], [4.135, 1.744, 9.866], [3.37, 6.848, 8.264], [3.412, 0.035, 12.584], [2.467, 7.787, 14.441], [10.294, 2.356, 14.531], [0.891, 6.534, 22.199], [0.882, 2.532, 20.631], [0.891, 5.057, 20.815], [4.389, 1.28, 22.212], [8.965, 7.232, 17.17], [0.126, 9.79, 17.253], [2.64, 5.384, 22.632], [0.751, 3.196, 17.738], [0.346, 5.269, 17.635], [0.551, 9.204, 15.414], [6.138, 3.943, 21.105], [6.141, 0.132, 22.638], [0.887, 1.277, 22.211], [7.887, 10.311, 20.817], [3.588, 10.258, 15.341], [7.91, 4.838, 17.58], [4.251, 7.896, 16.377], [3.324, 9.482, 18.827], [6.215, 3.637, 15.288], [4.731, 0.625, 18.898], [7.889, 6.533, 22.202], [4.385, 7.781, 20.624], [0.889, 10.312, 20.81], [7.623, 2.913, 18.377], [2.638, 2.574, 22.586], [7.884, 2.533, 20.626], [4.003, 1.956, 17.634], [9.258, 5.506, 16.155], [6.141, 7.823, 22.579], [7.888, 1.282, 22.21], [4.39, 10.308, 20.823], [2.639, 3.942, 21.11], [9.602, 3.128, 18.826], [6.292, 3.52, 10.671], [1.097, 1.14, 17.26], [8.492, 9.972, 16.791], [6.138, 9.195, 21.107], [9.638, 9.198, 21.096], [5.0, 0.369, 13.926], [2.813, 1.688, 15.788], [6.485, 1.309, 18.844], [4.389, 6.528, 22.207], [2.632, 7.826, 22.577], [9.631, 2.578, 22.588], [7.884, 7.783, 20.617], [3.935, 4.025, 17.894], [6.733, 0.554, 14.91], [9.64, 5.388, 22.629], [4.388, 5.057, 20.816], [9.376, 1.115, 15.032], [9.639, 7.828, 22.567], [4.455, 7.836, 18.369], [4.385, 2.529, 20.626], [2.637, 9.194, 21.102], [6.282, 6.888, 18.272], [5.295, 4.905, 16.577], [5.922, 4.084, 18.922], [5.943, 9.307, 18.895], [1.276, 6.587, 18.74], [9.64, 0.134, 22.627], [6.139, 5.382, 22.63], [3.204, 6.181, 18.466], [4.538, 2.238, 14.846], [7.84, 8.384, 18.175], [2.634, 0.131, 22.63], [9.536, 9.214, 18.974], [7.888, 5.06, 20.814], [0.891, 7.782, 20.613], [6.136, 2.574, 22.581], [9.637, 3.945, 21.111], [2.295, 3.811, 19.025], [6.183, 3.798, 13.184], [1.235, 8.198, 17.755], [10.419, 6.62, 14.835], [7.632, 5.141, 12.951], [0.536, 8.168, 12.818], [5.145, 1.591, 12.164], [10.497, 8.207, 9.959], [9.597, 6.963, 12.219], [4.658, 6.427, 14.121], [1.965, 8.805, 11.53], [7.739, 7.099, 12.936], [3.31, 8.729, 15.488], [2.51, 3.605, 16.496], [5.489, 8.497, 11.369], [7.173, 2.515, 16.51], [6.49, 5.375, 17.889], [5.238, 7.065, 15.41]]}, "structure_after_r2SCAN": {"cell_angstrom": [10.5, 10.5, 28.0], "elements": "O Si O O O Si Si Si Si O O Si O O Si O O Si O O O Si O O O O O Si Si Si O O O O O Si O Si O Si O O O Si Si O O O Si Si O O Si O Si O O O O O O Si O O Si O O O O O O Si Hf O O Hf O Hf O Hf O O Hf O Hf O O O O O Hf Hf Hf O O Hf O O O Hf O Hf O Hf O O O O Hf Hf Hf Hf O Hf O O O Hf O O O O O Hf O Hf O O O O Hf O O O O Hf O O O O O Hf O O O O Mg O O Be Mg O Mg O Be O Mg O Be Be", "tags": "0001011010000111101011011110001101000101110000011001111010000110010101112222112111222211111122212211222211112211122221122121221111122111212222111111111111111111", "positions_angstrom": [[9.705, 2.914, 5.444], [5.353, 4.503, 6.855], [2.316, 9.972, 5.969], [9.395, 4.928, 11.938], [0.91, 6.389, 7.784], [8.248, -0.121, 15.086], [7.181, 8.113, 13.838], [0.956, 6.766, 6.185], [3.42, 6.804, 13.17], [6.154, 0.969, 8.05], [7.594, 1.298, 5.882], [10.492, 2.656, 8.594], [0.578, 3.699, 7.499], [6.988, 8.647, 10.161], [5.326, 3.092, 11.844], [1.411, 7.453, 9.994], [2.448, 10.396, 10.349], [9.18, 1.547, 6.22], [4.977, 10.084, 10.354], [6.654, 5.392, 6.475], [1.289, 3.533, 11.758], [3.829, 0.576, 11.107], [1.204, 1.643, 8.972], [10.213, 3.344, 15.637], [8.448, 9.121, 14.078], [5.927, 8.976, 13.164], [9.271, 7.297, 10.305], [7.882, 5.614, 7.481], [3.874, 9.891, 6.505], [2.011, 6.292, 8.97], [1.366, 1.779, 14.339], [6.635, 6.1, 10.317], [5.508, 2.968, 6.338], [2.406, 5.665, 12.607], [10.183, 0.298, 5.871], [0.75, 9.684, 6.434], [4.953, 0.424, 5.803], [7.734, 7.356, 9.751], [9.308, 1.839, 7.819], [2.492, 4.533, 11.448], [0.106, 9.715, 10.39], [3.917, 3.826, 11.651], [0.666, 5.363, 5.362], [6.073, 1.426, 6.485], [3.725, 6.947, 6.668], [9.153, 5.271, 6.636], [5.13, 4.514, 8.476], [2.317, 5.003, 9.891], [10.171, 3.557, 11.627], [10.303, 4.247, 6.177], [4.221, 5.457, 6.21], [9.905, 3.147, 10.049], [1.101, 0.058, 9.428], [6.693, 7.543, 15.277], [6.348, 4.666, 9.561], [3.804, 10.355, 8.069], [9.737, 2.6, 12.908], [2.442, 7.147, 5.732], [4.506, 8.368, 6.43], [0.769, 9.697, 8.067], [0.193, 8.203, 5.968], [0.767, 7.855, 14.276], [7.849, 4.717, 14.7], [7.91, 7.113, 8.131], [4.909, 0.551, 9.019], [3.714, 7.748, 11.907], [7.689, 4.542, 8.702], [4.131, 1.724, 9.87], [3.37, 6.848, 8.264], [3.403, -0.072, 12.544], [2.485, 7.681, 14.341], [10.312, 2.218, 14.398], [0.892, 6.373, 21.995], [0.883, 2.371, 20.427], [0.892, 4.896, 20.611], [4.39, 1.119, 22.008], [9.011, 7.065, 17.039], [0.15, 9.667, 17.11], [2.641, 5.222, 22.428], [0.764, 3.06, 17.586], [0.363, 5.123, 17.435], [0.575, 9.115, 15.274], [6.139, 3.782, 20.901], [6.142, -0.029, 22.434], [0.888, 1.116, 22.007], [7.888, 10.149, 20.613], [3.615, 10.147, 15.263], [7.907, 4.697, 17.378], [4.281, 7.78, 16.22], [3.315, 9.32, 18.646], [6.251, 3.544, 15.141], [4.728, 0.491, 18.699], [7.89, 6.372, 21.998], [4.386, 7.62, 20.42], [0.89, 10.151, 20.606], [7.633, 2.781, 18.183], [2.638, 2.413, 22.382], [7.885, 2.372, 20.422], [3.986, 1.846, 17.479], [9.285, 5.365, 15.976], [6.142, 7.662, 22.375], [7.889, 1.12, 22.006], [4.391, 10.147, 20.619], [2.64, 3.78, 20.906], [9.606, 3.039, 18.666], [6.301, 3.454, 10.605], [1.114, 1.021, 17.105], [8.53, 9.811, 16.626], [6.139, 9.034, 20.903], [9.639, 9.037, 20.892], [5.029, 0.248, 13.849], [2.827, 1.585, 15.633], [6.478, 1.168, 18.637], [4.39, 6.367, 22.003], [2.633, 7.665, 22.373], [9.632, 2.416, 22.384], [7.885, 7.622, 20.413], [3.929, 3.927, 17.701], [6.76, 0.403, 14.811], [9.641, 5.227, 22.425], [4.389, 4.896, 20.612], [9.408, 0.971, 14.896], [9.64, 7.667, 22.363], [4.473, 7.681, 18.2], [4.386, 2.368, 20.422], [2.638, 9.033, 20.898], [6.29, 6.732, 18.107], [5.304, 4.809, 16.417], [5.934, 3.934, 18.731], [5.948, 9.159, 18.702], [1.271, 6.44, 18.544], [9.641, -0.028, 22.423], [6.14, 5.22, 22.426], [3.201, 6.04, 18.276], [4.569, 2.128, 14.741], [7.845, 8.223, 17.974], [2.635, -0.03, 22.426], [9.544, 9.07, 18.795], [7.889, 4.899, 20.61], [0.892, 7.621, 20.409], [6.137, 2.413, 22.377], [9.638, 3.784, 20.907], [2.3, 3.684, 18.844], [6.167, 3.7, 13.076], [1.242, 8.045, 17.566], [10.416, 6.531, 14.663], [7.602, 5.048, 12.78], [0.564, 8.103, 12.706], [5.134, 1.498, 12.11], [10.502, 8.201, 9.989], [9.616, 6.873, 12.2], [4.685, 6.308, 14.0], [2.003, 8.792, 11.499], [7.717, 6.989, 12.821], [3.318, 8.624, 15.382], [2.512, 3.501, 16.322], [5.484, 8.408, 11.282], [7.212, 2.382, 16.32], [6.489, 5.228, 17.704], [5.271, 6.941, 15.282]]}, "run_times": ["melt and quench of 2 cells with the learned potential PET-MAD, 64 runs (160 atoms): 2,148 to 7,943 s each on 4 vCPUs (AMD EPYC, Intel Xeon).", "r²SCAN relaxation, 126 runs (160 atoms): 101 to 791 s each on 16 vCPUs (AMD EPYC, Intel Xeon).", "HSE06 single point, 4 runs (160 atoms): 426 to 880 s each on 16 vCPUs (AMD EPYC, Intel Xeon)."]}